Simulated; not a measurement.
{"formula": "YIn2F4", "space_group": "I4/mmm", "property": "Bader charges", "method": {"name": "r²SCAN, with Bader's analysis of the density", "program": "our DFT code", "known_error": "In our tests on over 100 crystals, our DFT code's and VASP's mean charges of an element differed by 0.01 e in the median, and by about 0.3 e at most, in perchlorates, where our DFT code's match a calculation with all the electrons."}, "notes": ["A Bader charge is not an oxidation state: in a salt it's usually smaller, and in an alloy it also counts how the atoms share the space.", "Our own script averages the atoms' charges, and gives any maximum of the density on a bond between two like atoms of a non-metal or metalloid to those atoms.", "Electrons between the atoms, as in an electride, count as an atom's unless the density has a maximum there."], "structure": {"cell": {"a": 4.342, "c": 17.954}, "sites": [["Y", "2a", 0, 0, 0], ["In", "4e", 0, 0, 0.2417], ["F", "4c", 0, 0.5, 0], ["F", "4e", 0, 0, 0.1208]], "relaxed_in": "r²SCAN", "starting_structure": "a calculated one from the Alexandria database"}, "values": {"mean_charges_e": {"Y": 2.42, "In": 0.41, "F": -0.81}, "mean_basin_volumes_Å3": {"Y": 12.5, "In": 32.0, "F": 18.8}}, "ground_state": {"method": "r²SCAN", "program": "our DFT code", "energy_above_hull_meV_per_atom": 130, "magnetic_order": "none"}, "notes_on_the_results": {"notes": ["The basins leave out 10% of the cell, where the density is under 0.001 electrons per bohr³."]}, "run_times": {"this_property": ["Our DFT code, r²SCAN single point with Bader charges (7 atoms, 512 k-points): 10 s on 4 vCPUs (AMD EPYC)."]}}